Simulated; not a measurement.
{"series": "Wet etching of Si(SiH₃)₃–Br, with no further water molecules", "what_changes": "the etchant", "about": "These values are gathered from the members' own records, and the series may have further members that aren't given here. A pair of members is compared in the methods that have both. The methods disagree on it if two put it in opposite orders, each by more than any stated margin, and it's otherwise too close to tell if one is within that margin. Signs are counted likewise. A percentage is null where the mean size is within the margin. Agreement between methods doesn't show that they're right.", "quantities": [{"quantity": "the free-energy barrier at 25 °C, in kJ/mol, as the largest rise from the separate reactants, their complex or an intermediate", "methods_and_checks": ["Each cluster is a free molecule, whose name gives the bond that breaks after a dash, or as atoms 1 and 2 of its SMILES, and one step's rate isn't a film's etch rate. The functionals' values are def2-TZVPD single points by PySCF 2.15.1, in SMD water unless another continuum is named, on B3LYP-D4's structures, which a learned potential proposed, and with B3LYP-D4's vibrations. Any CCSD(T) is Psi4 1.11's DLPNO, with MP2's correction to the basis limit and ωB97M-V's solvation. The separate reactants are the cluster alone, and the etchant with its waters, each at 1 mol/L but for water, which is pure. Every method's barrier is along the path whose top is the lowest found by ωB97M-V, though it may start from a minimum beside that path, and every method's highest free energy is on that same path, which needn't be the lowest by the other methods. These calculations missed their check against measurements. ωB97M-V's barriers are 13 kJ/mol (17%) off on average for molecules in water, and order 49 of 53 clearly different pairs rightly, but its differences are about as far off as the measured ones are large. Against films' etch rates it's 27 kJ/mol (30%) off for Si, Ge and their compounds, and 44 (54%) too low for metals' oxides. It orders only 24 of 35 clear pairs of films rightly, and wrongly makes nitride faster than silica in dilute HF, and Ge slower than Si in H₂O₂.", {"for": ["OH⁻", "H₃O⁺ (hydrolysis)", "F⁻", "HF₂⁻"], "about": "The continuum alone hydrates a small ion too weakly, so with few waters the separate reactants lie too high, by tens of kJ/mol where there are none, and the levels above them are too low. The barrier can still be much higher, with so little water to carry a proton or hydrate the group that leaves."}, {"for": ["OH⁻", "H₃O⁺ (hydrolysis)"], "about": "Water's own path also runs in such a bath, so a barrier above water's doesn't mean that this etchant slows the step."}], "members": [{"member": "water", "note": "Direct. Its record lists a doubt.", "ωB97M-V": 103.3, "PBE0-D3(BJ)": 114.0, "r²SCAN-D4": 110.9, "LC-ωPBE-D3(BJ)": 112.7, "CCSD(T)": 117.4, "ωB97M-V in C-PCM": 93.6}, {"member": "OH⁻", "note": "Direct. Its record lists a doubt.", "ωB97M-V": 19.0, "PBE0-D3(BJ)": 21.7, "r²SCAN-D4": 17.3, "LC-ωPBE-D3(BJ)": 23.1, "CCSD(T)": 20.9, "ωB97M-V in C-PCM": 21.5}, {"member": "H₃O⁺ (hydrolysis)", "note": "Direct.", "ωB97M-V": 198.7, "PBE0-D3(BJ)": 195.8, "r²SCAN-D4": 195.5, "LC-ωPBE-D3(BJ)": 207.3, "CCSD(T)": 213.5, "ωB97M-V in C-PCM": 187.9}, {"member": "HF", "note": "Direct.", "ωB97M-V": 148.7, "PBE0-D3(BJ)": 153.2, "r²SCAN-D4": 144.2, "LC-ωPBE-D3(BJ)": 164.6, "CCSD(T)": 164.4, "ωB97M-V in C-PCM": 147.1}, {"member": "F⁻", "note": "Direct. Its record lists a doubt.", "ωB97M-V": 19.2, "PBE0-D3(BJ)": 22.9, "r²SCAN-D4": 17.4, "LC-ωPBE-D3(BJ)": 24.1, "CCSD(T)": 21.6, "ωB97M-V in C-PCM": 20.0}, {"member": "HF₂⁻", "note": "Associative. Its record lists a doubt.", "ωB97M-V": 20.9, "PBE0-D3(BJ)": 31.1, "r²SCAN-D4": 21.4, "LC-ωPBE-D3(BJ)": 29.7, "CCSD(T)": 27.2, "ωB97M-V in C-PCM": 23.1}], "agreement": {"margin": 4.0, "all methods": {"on_each_member's_sign": {"agree": 6, "disagree": 0}, "on_each_pair's_order": {"agree": 12, "disagree": 0, "too_close_to_tell": 3}}, "PBE0-D3(BJ) against ωB97M-V": {"on_each_member's_sign": {"agree": 6, "disagree": 0}, "on_each_pair's_order": {"agree": 12, "disagree": 0, "too_close_to_tell": 3}, "mean_difference": 4.82, "mean_absolute_difference_as_percent_of_the_mean_size": 6.8, "mean_absolute_difference_in_changes_between_members_as_percent_of_their_mean_size": 6.7}, "r²SCAN-D4 against ωB97M-V": {"on_each_member's_sign": {"agree": 6, "disagree": 0}, "on_each_pair's_order": {"agree": 12, "disagree": 0, "too_close_to_tell": 3}, "mean_difference": -0.517, "mean_absolute_difference_as_percent_of_the_mean_size": 3.8, "mean_absolute_difference_in_changes_between_members_as_percent_of_their_mean_size": 5.2}, "LC-ωPBE-D3(BJ) against ωB97M-V": {"on_each_member's_sign": {"agree": 6, "disagree": 0}, "on_each_pair's_order": {"agree": 12, "disagree": 0, "too_close_to_tell": 3}, "mean_difference": 8.62, "mean_absolute_difference_as_percent_of_the_mean_size": 10.1, "mean_absolute_difference_in_changes_between_members_as_percent_of_their_mean_size": 5.3}, "CCSD(T) against ωB97M-V": {"on_each_member's_sign": {"agree": 6, "disagree": 0}, "on_each_pair's_order": {"agree": 12, "disagree": 0, "too_close_to_tell": 3}, "mean_difference": 9.2, "mean_absolute_difference_as_percent_of_the_mean_size": 10.8, "mean_absolute_difference_in_changes_between_members_as_percent_of_their_mean_size": 8.3}, "ωB97M-V in C-PCM against ωB97M-V": {"on_each_member's_sign": {"agree": 6, "disagree": 0}, "on_each_pair's_order": {"agree": 12, "disagree": 0, "too_close_to_tell": 3}, "mean_difference": -2.77, "mean_absolute_difference_as_percent_of_the_mean_size": 5.4, "mean_absolute_difference_in_changes_between_members_as_percent_of_their_mean_size": 7.6}}}, {"quantity": "the path's highest free energy above the separate reactants at 25 °C, in kJ/mol", "methods_and_checks": ["Each cluster is a free molecule, whose name gives the bond that breaks after a dash, or as atoms 1 and 2 of its SMILES, and one step's rate isn't a film's etch rate. The functionals' values are def2-TZVPD single points by PySCF 2.15.1, in SMD water unless another continuum is named, on B3LYP-D4's structures, which a learned potential proposed, and with B3LYP-D4's vibrations. Any CCSD(T) is Psi4 1.11's DLPNO, with MP2's correction to the basis limit and ωB97M-V's solvation. The separate reactants are the cluster alone, and the etchant with its waters, each at 1 mol/L but for water, which is pure. Every method's barrier is along the path whose top is the lowest found by ωB97M-V, though it may start from a minimum beside that path, and every method's highest free energy is on that same path, which needn't be the lowest by the other methods. These calculations missed their check against measurements. ωB97M-V's barriers are 13 kJ/mol (17%) off on average for molecules in water, and order 49 of 53 clearly different pairs rightly, but its differences are about as far off as the measured ones are large. Against films' etch rates it's 27 kJ/mol (30%) off for Si, Ge and their compounds, and 44 (54%) too low for metals' oxides. It orders only 24 of 35 clear pairs of films rightly, and wrongly makes nitride faster than silica in dilute HF, and Ge slower than Si in H₂O₂.", {"for": ["OH⁻", "H₃O⁺ (hydrolysis)", "F⁻", "HF₂⁻"], "about": "The continuum alone hydrates a small ion too weakly, so with few waters the separate reactants lie too high, by tens of kJ/mol where there are none, and the levels above them are too low. The barrier can still be much higher, with so little water to carry a proton or hydrate the group that leaves."}, {"for": ["OH⁻", "H₃O⁺ (hydrolysis)"], "about": "Water's own path also runs in such a bath, so a barrier above water's doesn't mean that this etchant slows the step."}], "members": [{"member": "water", "ωB97M-V": 103.3, "PBE0-D3(BJ)": 114.0, "r²SCAN-D4": 110.9, "LC-ωPBE-D3(BJ)": 112.7, "CCSD(T)": 117.4, "ωB97M-V in C-PCM": 93.6}, {"member": "OH⁻", "ωB97M-V": 19.0, "PBE0-D3(BJ)": 21.7, "r²SCAN-D4": 17.3, "LC-ωPBE-D3(BJ)": 23.1, "CCSD(T)": 20.9, "ωB97M-V in C-PCM": 21.5}, {"member": "H₃O⁺ (hydrolysis)", "ωB97M-V": 198.7, "PBE0-D3(BJ)": 195.8, "r²SCAN-D4": 195.5, "LC-ωPBE-D3(BJ)": 207.3, "CCSD(T)": 213.5, "ωB97M-V in C-PCM": 187.9}, {"member": "HF", "ωB97M-V": 148.7, "PBE0-D3(BJ)": 153.2, "r²SCAN-D4": 144.2, "LC-ωPBE-D3(BJ)": 164.6, "CCSD(T)": 164.4, "ωB97M-V in C-PCM": 147.1}, {"member": "F⁻", "ωB97M-V": 19.2, "PBE0-D3(BJ)": 22.9, "r²SCAN-D4": 17.4, "LC-ωPBE-D3(BJ)": 24.1, "CCSD(T)": 21.6, "ωB97M-V in C-PCM": 20.0}, {"member": "HF₂⁻", "ωB97M-V": 20.9, "PBE0-D3(BJ)": 31.1, "r²SCAN-D4": 21.4, "LC-ωPBE-D3(BJ)": 29.7, "CCSD(T)": 27.2, "ωB97M-V in C-PCM": 23.1}], "agreement": {"margin": 4.0, "all methods": {"on_each_member's_sign": {"agree": 6, "disagree": 0}, "on_each_pair's_order": {"agree": 12, "disagree": 0, "too_close_to_tell": 3}}, "PBE0-D3(BJ) against ωB97M-V": {"on_each_member's_sign": {"agree": 6, "disagree": 0}, "on_each_pair's_order": {"agree": 12, "disagree": 0, "too_close_to_tell": 3}, "mean_difference": 4.82, "mean_absolute_difference_as_percent_of_the_mean_size": 6.8, "mean_absolute_difference_in_changes_between_members_as_percent_of_their_mean_size": 6.7}, "r²SCAN-D4 against ωB97M-V": {"on_each_member's_sign": {"agree": 6, "disagree": 0}, "on_each_pair's_order": {"agree": 12, "disagree": 0, "too_close_to_tell": 3}, "mean_difference": -0.517, "mean_absolute_difference_as_percent_of_the_mean_size": 3.8, "mean_absolute_difference_in_changes_between_members_as_percent_of_their_mean_size": 5.2}, "LC-ωPBE-D3(BJ) against ωB97M-V": {"on_each_member's_sign": {"agree": 6, "disagree": 0}, "on_each_pair's_order": {"agree": 12, "disagree": 0, "too_close_to_tell": 3}, "mean_difference": 8.62, "mean_absolute_difference_as_percent_of_the_mean_size": 10.1, "mean_absolute_difference_in_changes_between_members_as_percent_of_their_mean_size": 5.3}, "CCSD(T) against ωB97M-V": {"on_each_member's_sign": {"agree": 6, "disagree": 0}, "on_each_pair's_order": {"agree": 12, "disagree": 0, "too_close_to_tell": 3}, "mean_difference": 9.2, "mean_absolute_difference_as_percent_of_the_mean_size": 10.8, "mean_absolute_difference_in_changes_between_members_as_percent_of_their_mean_size": 8.3}, "ωB97M-V in C-PCM against ωB97M-V": {"on_each_member's_sign": {"agree": 6, "disagree": 0}, "on_each_pair's_order": {"agree": 12, "disagree": 0, "too_close_to_tell": 3}, "mean_difference": -2.77, "mean_absolute_difference_as_percent_of_the_mean_size": 5.4, "mean_absolute_difference_in_changes_between_members_as_percent_of_their_mean_size": 7.6}}}, {"quantity": "the free energy of the whole reaction with the neutral reagent, between separate molecules with no explicit water at 25 °C, in kJ/mol", "methods_and_checks": ["Each cluster is a free molecule, whose name gives the bond that breaks after a dash, or as atoms 1 and 2 of its SMILES, and one step's rate isn't a film's etch rate. The functionals' values are def2-TZVPD single points by PySCF 2.15.1, in SMD water unless another continuum is named, on B3LYP-D4's structures, which a learned potential proposed, and with B3LYP-D4's vibrations. Any CCSD(T) is Psi4 1.11's DLPNO, with MP2's correction to the basis limit and ωB97M-V's solvation. The separate reactants are the cluster alone, and the etchant with its waters, each at 1 mol/L but for water, which is pure.", "Against eight measured equilibria, ωB97M-V's net reactions are 28 kJ/mol (109%) too favourable for the four in which HF replaces a borate's OH, and 6 (47%) off on average for the rest.", {"for": ["HF"], "about": "Against the NBS tables (Wagman et al., J. Phys. Chem. Ref. Data 11, Suppl. 2, 1982), ωB97M-V in SMD hydrates a lone HF 14 kJ/mol (43%) too weakly, and a water 4 kJ/mol (16%) too strongly, which by itself makes the side with HF too high."}], "members": [{"member": "water", "ωB97M-V": 26.5, "PBE0-D3(BJ)": 33.8, "r²SCAN-D4": 24.9, "LC-ωPBE-D3(BJ)": 29.1, "CCSD(T)": 30.1, "ωB97M-V in C-PCM": 20.0}, {"member": "HF", "ωB97M-V": -4.9, "PBE0-D3(BJ)": 5.1, "r²SCAN-D4": -7.2, "LC-ωPBE-D3(BJ)": -0.6, "CCSD(T)": -0.7, "ωB97M-V in C-PCM": -8.6}], "agreement": {"margin": 4.0, "all methods": {"on_each_member's_sign": {"agree": 1, "disagree": 1}, "on_each_pair's_order": {"agree": 1, "disagree": 0}}, "PBE0-D3(BJ) against ωB97M-V": {"on_each_member's_sign": {"agree": 1, "disagree": 1}, "on_each_pair's_order": {"agree": 1, "disagree": 0}, "mean_difference": 8.65, "mean_absolute_difference_as_percent_of_the_mean_size": 55.1, "mean_absolute_difference_in_changes_between_members_as_percent_of_their_mean_size": 8.6}, "r²SCAN-D4 against ωB97M-V": {"on_each_member's_sign": {"agree": 2, "disagree": 0}, "on_each_pair's_order": {"agree": 1, "disagree": 0}, "mean_difference": -1.95, "mean_absolute_difference_as_percent_of_the_mean_size": 12.4, "mean_absolute_difference_in_changes_between_members_as_percent_of_their_mean_size": 2.2}, "LC-ωPBE-D3(BJ) against ωB97M-V": {"on_each_member's_sign": {"agree": 1, "disagree": 0, "too_close_to_tell": 1}, "on_each_pair's_order": {"agree": 1, "disagree": 0}, "mean_difference": 3.45, "mean_absolute_difference_as_percent_of_the_mean_size": 22.0, "mean_absolute_difference_in_changes_between_members_as_percent_of_their_mean_size": 5.4}, "CCSD(T) against ωB97M-V": {"on_each_member's_sign": {"agree": 1, "disagree": 0, "too_close_to_tell": 1}, "on_each_pair's_order": {"agree": 1, "disagree": 0}, "mean_difference": 3.9, "mean_absolute_difference_as_percent_of_the_mean_size": 24.8, "mean_absolute_difference_in_changes_between_members_as_percent_of_their_mean_size": 1.9}, "ωB97M-V in C-PCM against ωB97M-V": {"on_each_member's_sign": {"agree": 2, "disagree": 0}, "on_each_pair's_order": {"agree": 1, "disagree": 0}, "mean_difference": -5.1, "mean_absolute_difference_as_percent_of_the_mean_size": 32.5, "mean_absolute_difference_in_changes_between_members_as_percent_of_their_mean_size": 8.9}}}]}